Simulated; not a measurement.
{"formula": "Li3Ga2", "space_group": "R-3m", "property": "Bader charges", "method": {"name": "r²SCAN, with Bader's analysis of the density", "program": "our DFT code", "known_error": "In our tests on over 100 crystals, our DFT code's and VASP's mean charges of an element differed by 0.01 e in the median, and by about 0.3 e at most, in perchlorates, where our DFT code's match a calculation with all the electrons."}, "notes": ["A Bader charge is not an oxidation state: in a salt it's usually smaller, and in an alloy it also counts how the atoms share the space.", "Our own script averages the atoms' charges, and gives any maximum of the density on a bond between two like atoms of a non-metal or metalloid to those atoms.", "Electrons between the atoms, as in an electride, count as an atom's unless the density has a maximum there."], "structure": {"cell": {"a": 4.321, "c": 13.802}, "sites": [["Li", "3a", 0, 0, 0], ["Li", "6c", 0, 0, 0.4039], ["Ga", "6c", 0, 0, 0.199]], "relaxed_in": "r²SCAN", "starting_structure": "a measured one from the Crystallography Open Database"}, "values": {"mean_charges_e": {"Li": 0.84, "Ga": -1.26}, "mean_basin_volumes_Å3": {"Li": 3.7, "Ga": 31.6}}, "ground_state": {"method": "r²SCAN", "program": "our DFT code", "energy_above_hull_meV_per_atom": 0, "magnetic_order": "none"}, "run_times": {"this_property": ["Our DFT code, r²SCAN single point with Bader charges (5 atoms, 1,600 k-points): 9 s on 4 vCPUs (AMD EPYC)."]}}